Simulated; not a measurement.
{"subject": "Diffusion of one W adatom on W(110) with Pt in a quarter of its top layer", "series": ["Adatoms on W(110) with Pt in a quarter of its top layer, in which the adatom changes", "W adatoms on W(110), with a solute in a quarter of its top layer, in which the solute changes"], "substrate": "The cell has Pt₄W₆₀ and one adatom, in 10.95 × 10.95 Å at 109°, and is 22.2 Å high. It was cut from the bcc crystal (a = 3.162 Å in r²SCAN+rVV10), with close-packed rows along x, and its lowest 32 atoms are held. The added element's arrangement is a chosen model, p(2×2), and wasn't compared with others, such as mixed, clustered or misfitted ones. The clean slab was relaxed in each semilocal method, also from one random shake, which found nothing lower by over 0.02 eV. No other reconstruction was tried, whatever the real face does.", "method": {"r²SCAN+rVV10": "Plane-wave PAW in the DFT code, with a cutoff of 570 eV (the middle of a smooth one), 3 × 3 k-points centred on Γ, Gaussian smearing of 0.15 eV extrapolated to zero, and a dipole correction. Sites and saddles were run without spin, unless a test of each found a lower magnetic state. Each site and saddle is converged to 0.03 eV/Å on DFT's own forces, and each saddle's DFT curvature along its path is negative or nearly zero, unless a doubt says otherwise. Forces had an SCF tolerance of 1e-6 eV an atom, which is looser than the default. Each energy had the default, and the program's search for lower electronic states.", "PBEsol": "Converged in the same way at its own lattice constant (-0.2%), with a cutoff of 420 eV. Its points began at r²SCAN+rVV10's, and it had no search of its own for other sites or paths.", "RPBE": "Converged in the same way at its own lattice constant (+1.1%), with a cutoff of 420 eV. Its points began at r²SCAN+rVV10's, and it had no search of its own for other sites or paths.", "search": "The learned potential PET-MAD-S v1.6.0 and then PET-OMAD-S v1.0.0, corrected to this case's 34 r²SCAN+rVV10 points, proposed the structures. From 14 unlike places it found 2 sites and traced 5 paths between sites, and 6 exchanges with one surface atom, of which DFT followed the lowest if it came within about 0.6 eV of the hops. Every energy here is DFT's, but which sites a saddle joins, and the stability of each point in other directions, rest on that corrected potential.", "left_out": "The energies have no zero-point or thermal part, and no spin–orbit coupling. The cell is neutral, and the surface has no defects but those named."}, "known_errors": ["No measurement on a strained, capped, alloyed or partly covered metal was compared. Against 87 measured barriers on flat faces, mostly of metals, r²SCAN+rVV10's median error is 26% (0.08 eV), more often too high than too low, which misses our mark of 20%. Between cases that share an adatom or a substrate and differ by over 0.1 eV, it has the right order in 169 of 186 pairs, with a mean error of 47% of the mean difference. The measurements have errors too, and those of different laboratories sometimes differ severalfold. On the 67 that all three have, the median errors are 25% in r²SCAN+rVV10, 26% in PBEsol and 19% in RPBE.", "Against 26 measured adsorption energies of metal atoms, nearly all on metals, r²SCAN+rVV10's median error is 26% (0.53 eV; always guessing the measured median gives 15%), and it binds too strongly in 21. That misses our mark of 10%.", "A harder search from other starts, begun on another potential, was made for 24 random cases of this sort. It changed none of 31 barriers by over 0.03 eV, and 2 more had a value in only one of the searches. Rearranged structures are only met by chance, and it met one over 0.1 eV below the usual search's lowest in 1 of those cases. In one its lowest site was 1.6 eV (20%) higher.", "In 15 random cases on flat metals, two more layers with a finer k-mesh and more vacuum changed barriers by a mean of 0.01 eV (2% of their mean size) and at most 0.03 eV, and adsorption energies by a mean of 0.04 eV (1% or less of their mean size) and at most 0.14 eV. In 1 case the larger cell gave no barrier. In one more the two cells' lowest sites were unlike structures, 2.8 eV apart.", "In 11 random cases on flat metals, a wider cell changed barriers by a mean of 0.01 eV (3% of their mean size) and at most 0.07 eV, and adsorption energies by a mean of 0.04 eV (1% of their mean size) and at most 0.11 eV. In one more the two cells' lowest sites were unlike structures, 1.1 eV apart."], "meanings": "An adsorption energy is from the clean slab and the free atom, and is negative where the atom binds. A barrier for hopping is the highest saddle on the lowest route that was found from the adatom's lowest site to a copy of it, less that site's energy. A structure counts as rearranged, and not as a site, if an atom of the slab has left its place, or if the adatom lies over 2 Å below where it would touch the slab from above (by covalent radii). In an exchange the adatom takes a surface atom's place, and that atom becomes the adatom. Its barrier also counts from the lowest site.", "energies_eV": {"barrier for hopping, in the easiest direction": {"r²SCAN+rVV10": 1.386, "PBEsol": 1.445, "RPBE": 1.409}, "barrier for exchange with a surface atom": {"r²SCAN+rVV10": 1.179, "PBEsol": 1.16, "RPBE": 0.963}, "adsorption energy": {"r²SCAN+rVV10": -6.972, "PBEsol": -7.811, "RPBE": -6.521}, "energy after an exchange, from the adatom's lowest site": {"r²SCAN+rVV10": -1.71}}, "agreement_between_methods": ["The barrier for hopping spans 0.059 eV among these 3 methods, or 4% of their mean size.", "The adsorption energy spans 1.290 eV among these 3 methods, or 18% of their mean size.", "Of the easiest hop and exchange, exchange is lower in r²SCAN+rVV10, PBEsol and RPBE.", "They agree on the sign of each energy that more than one of them gives."], "rates_per_second": {"about": "At 25, 100, 250 and 400 °C, for crossing one copy of that saddle from the site that its barrier counts from, by transition-state theory with no tunnelling or recrossing. Every method takes r²SCAN+rVV10's prefactors, which treat the adatom alone, on a held slab, as a quantum harmonic oscillator. The prefactors haven't been checked against measurements, and an error of 0.1 eV in a barrier changes a rate 49-fold at 25 °C and 5.6-fold at 400 °C.", "hopping, in the easiest direction": {"prefactor": "2.4e12, 2.4e12, 2.4e12, 2.4e12 (from vibrations of 2.5, 4.1 and 5.3 THz at the site, and 4.0 and 5.8 THz across the saddle)", "r²SCAN+rVV10": "8.8e-12, 4.5e-7, 1.1e-1, 9.9e1", "PBEsol": "8.9e-13, 7.2e-8, 2.8e-2, 3.6e1", "RPBE": "3.6e-12, 2.2e-7, 6.3e-2, 6.7e1", "fastest_over_slowest": "9.9, 6.3, 3.7, 2.8"}, "exchange with a surface atom": {"prefactor": "2.4e12, 2.4e12, 2.4e12, 2.4e12 (assumed to be that for hopping in the easiest direction, so these rates may be tenfold off or more)", "r²SCAN+rVV10": "2.8e-8, 2.8e-4, 1.0e1, 3.5e3", "PBEsol": "5.8e-8, 5.1e-4, 1.6e1, 4.9e3", "RPBE": "1.2e-4, 2.3e-1, 1.3e3, 1.5e5", "fastest_over_slowest": "4.5e3, 8.3e2, 1.2e2, 41"}}, "routes_in_r²SCAN+rVV10": {"barrier for hopping, in the easiest direction": "Routes of this height span the whole plane. On the corrected potential one of them has 2 moves, of 2.7 and 2.8 Å, and advances by (5.5, 0.0) Å.", "barrier for exchange with a surface atom": "On the corrected potential the Pt atom that is pushed out ends 3.3 Å from where the adatom was."}, "sites_and_saddles_in_r²SCAN+rVV10": {"lowest site": {"place": "a long bridge (the lattice's own site)", "nearest_neighbours_A": "1 W at 2.45, 1 Pt at 2.46, 2 W at 2.61", "height_over_the_clean_slab's_outermost_atom_A": 1.66, "most_displaced_atom_of_the_slab": "Pt, by 0.45 Å", "adatom's_Bader_charge_e": 0.06, "adatom's_Hirshfeld_moment_muB": 0.0, "change_in_the_work_function_eV": -0.47, "atoms_around_the_adatom_A": "W 0.00 0.00 0.00; W -1.03 -1.46 -1.68; Pt 1.16 1.64 -1.42; W -1.69 1.22 -1.57; W 1.72 -1.18 -1.57; W 0.03 0.04 -3.78"}, "saddle of the hop": {"energy_over_the_lowest_site_eV": 1.386, "place": "a short bridge", "nearest_neighbours_A": "1 W at 2.32, 1 Pt at 2.41", "height_over_the_clean_slab's_outermost_atom_A": 1.82, "most_displaced_atom_of_the_slab": "Pt, by 0.37 Å", "adatom's_Bader_charge_e": 0.15, "adatom's_Hirshfeld_moment_muB": 0.0, "change_in_the_work_function_eV": -0.5, "adatom's_rough_share_of_the_motion_along_the_path": 0.84, "atoms_around_the_adatom_A": "W 0.00 0.00 0.00; W -1.51 0.14 -1.76; Pt 1.62 0.14 -1.78; W -0.55 -2.41 -1.76; W 0.29 2.50 -1.72; W 2.12 -2.58 -1.79; W -2.41 2.76 -1.83; W 0.32 -1.14 -3.96"}, "saddle of the exchange": {"energy_over_the_lowest_site_eV": 1.179, "nearest_neighbours_A": "1 W at 2.47, 1 Pt at 2.51, 2 W at 2.55", "height_over_the_clean_slab's_outermost_atom_A": 1.42, "most_displaced_atom_of_the_slab": "Pt, by 1.77 Å, with its neighbours 1 W at 2.51, 1 W at 2.57, 1 W at 2.58, 1 W at 2.62 Å", "adatom's_Bader_charge_e": 0.05, "adatom's_Hirshfeld_moment_muB": 0.0, "change_in_the_work_function_eV": -0.12, "adatom's_rough_share_of_the_motion_along_the_path": 0.38, "atoms_around_the_adatom_A": "W 0.00 0.00 0.00; W -1.14 -1.60 -1.48; Pt 1.44 2.06 -0.04; W 1.68 -1.33 -1.38; W -1.82 1.14 -1.38; W -0.10 -0.13 -3.56; W 3.42 1.16 -1.43; W -0.06 3.63 -1.43"}, "end of the exchange": {"energy_over_the_lowest_site_eV": -1.71, "nearest_neighbours_A": "1 Pt at 2.53, 2 W at 2.65, 1 W at 2.70, 2 W at 2.71, 1 W at 2.78, 1 W at 3.09, 2 W at 3.12", "height_over_the_clean_slab's_outermost_atom_A": 0.06, "most_displaced_atom_of_the_slab": "Pt, by 2.49 Å, with its neighbours 1 W at 2.53, 1 W at 2.54, 1 W at 2.80, 1 W at 2.81 Å", "place": "in the place of the atom that it pushed out", "adatom's_Bader_charge_e": 0.14, "adatom's_Hirshfeld_moment_muB": 0.0, "change_in_the_work_function_eV": -0.15, "atoms_around_the_adatom_A": "W 0.00 0.00 0.00; Pt 1.02 1.44 1.80; W -2.65 0.04 -0.07; W 0.92 -2.48 -0.07; W -0.86 -1.21 -2.25; W 2.71 0.12 -0.01; W -0.79 2.59 -0.01; W 0.99 1.40 -2.19; W -1.78 -2.52 -0.10; W 1.87 -1.17 -2.21; W -1.72 1.37 -2.21; W 2.01 2.84 -0.07"}, "other site 1": {"energy_over_the_lowest_site_eV": 0.284, "place": "a long bridge (the lattice's own site)", "nearest_neighbours_A": "2 W at 2.40", "height_over_the_clean_slab's_outermost_atom_A": 1.81, "most_displaced_atom_of_the_slab": "Pt, by 0.25 Å", "adatom's_Bader_charge_e": 0.02, "adatom's_Hirshfeld_moment_muB": 0.0, "change_in_the_work_function_eV": -0.47, "atoms_around_the_adatom_A": "W 0.00 0.00 0.00; W 0.81 1.36 -1.80; W -1.02 -1.22 -1.80; Pt 1.78 -1.26 -1.58; W -1.92 1.36 -1.78; W -0.10 0.07 -3.98"}}, "clean_surface": {"work_function_eV": {"r²SCAN+rVV10": 4.91, "PBEsol": 4.87, "RPBE": 4.64}, "top_layer's_d_band_centre_from_the_Fermi_level_eV": {"r²SCAN+rVV10": {"Pt": -3.14, "W": -0.11}}}, "free_atom": {"moment_muB": {"r²SCAN+rVV10": 6.0, "PBEsol": 6.0, "RPBE": 6.0}, "note": "Each is that method's lowest state, while the real atom has 4 unpaired electrons (by ASE's table)."}, "run_times": ["r²SCAN+rVV10 relaxation of a bulk metal in the DFT code (1 atoms): 9 s on 8 vCPUs (AMD EPYC).", "r²SCAN+rVV10 relaxation of a clean slab (64 atoms): 638 s on 16 vCPUs (AMD EPYC).", "search for sites and paths on the learned potential PET-MAD-S v1.6.0 (65 atoms): 365 s on 8 vCPUs (AMD EPYC).", "r²SCAN+rVV10 single points that steer the search in the DFT code, 7 runs (65 atoms): 313 to 676 s each on 16 vCPUs (AMD EPYC, Intel Xeon).", "search for sites and paths on the learned potential PET-OMAD-S v1.0.0, corrected to the DFT points so far, 3 runs (65 atoms): 299 to 768 s each on 8 vCPUs (AMD EPYC, Intel Xeon).", "r²SCAN+rVV10 points that settle a minimum, and its search for lower states, in the DFT code, 3 runs (65 atoms): 694 to 1,229 s each on 16 vCPUs (AMD EPYC, Intel Xeon).", "r²SCAN+rVV10 points that settle a saddle, and its search for lower states, in the DFT code, 3 runs (65 atoms): 1,121 to 1,248 s each on 16 vCPUs (AMD EPYC, Intel Xeon).", "r²SCAN+rVV10 single point of a clean slab, with the search for lower states, in the DFT code (64 atoms): 1,454 s on 16 vCPUs (AMD EPYC 9755).", "r²SCAN+rVV10 states of a free atom in the DFT code (1 atoms): 43 s on 8 vCPUs (AMD EPYC).", "r²SCAN+rVV10 single points for the adatom's vibrations in the DFT code, 2 runs (65 atoms): 523 to 541 s each on 16 vCPUs (AMD EPYC).", "PBEsol relaxation of a bulk metal in the DFT code (1 atoms): 8 s on 8 vCPUs (AMD EPYC).", "PBEsol relaxation of a clean slab, 2 runs (64 atoms): 32 to 276 s each on 16 vCPUs (AMD EPYC, Intel Xeon).", "PBEsol single point of a clean slab, with the search for lower states, in the DFT code (64 atoms): 277 s on 16 vCPUs (Intel Xeon).", "PBEsol states of a free atom in the DFT code (1 atoms): 13 s on 8 vCPUs (AMD EPYC).", "PBEsol points that settle a minimum, and its search for lower states, in the DFT code, 2 runs (65 atoms): 247 to 297 s each on 16 vCPUs (AMD EPYC).", "PBEsol points that settle a saddle, and its search for lower states, in the DFT code, 3 runs (65 atoms): 358 to 399 s each on 16 vCPUs (AMD EPYC, Intel Xeon).", "RPBE relaxation of a bulk metal in the DFT code (1 atoms): 7 s on 8 vCPUs (AMD EPYC).", "RPBE relaxation of a clean slab, 2 runs (64 atoms): 26 to 641 s each on 16 vCPUs (Intel Xeon, Intel Xeon Platinum 8488C).", "RPBE single point of a clean slab, with the search for lower states, in the DFT code (64 atoms): 253 s on 16 vCPUs (AMD EPYC).", "RPBE states of a free atom in the DFT code (1 atoms): 13 s on 8 vCPUs (AMD EPYC).", "RPBE points that settle a minimum, and its search for lower states, in the DFT code, 2 runs (65 atoms): 372 to 438 s each on 16 vCPUs (AMD EPYC, Intel Xeon).", "RPBE points that settle a saddle, and its search for lower states, in the DFT code, 3 runs (65 atoms): 281 to 960 s each on 16 vCPUs (AMD EPYC, Intel Xeon)."]}